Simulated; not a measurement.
{"material": "amorphous Sc₂O₃ on GaAs", "family": "amorphous insulators on silicon, germanium and other cubic channels", "design": {"channel": "GaAs", "host": "Sc", "guest": "Sc", "share": 0.3, "nitrogen": 0}, "what": "one periodic stack of amorphous Sc₂O₃ and GaAs(001), with two interfaces", "formula": "Ga48Sc54As40O93", "method": "A stack is periodic, with two abrupt interfaces on GaAs(001), and has no native oxide, interlayer, hydrogen or fixed charge. Both of the channel's faces end in Ga. The insulator has just enough extra anions to take the electrons of the faces' cut bonds. The insulator was melted and quenched between the faces by the learned potential PET-MAD, with every mass set to 25 u, under restraints that keep the channel whole, its back bonds free of anions, the anions apart and the film unpolarised. Then r²SCAN relaxed it for up to about eight steps at one k-point, with the channel's inner planes held, and lined up the two sides by the potentials at their atoms. The insulator's edges are medians over 6 cells of the glass alone, which PET-MAD quenched and r²SCAN relaxed. They are from PBE0 with 1/ε∞ of exact exchange, in one snapshot of PET-MAD's zero-point and 300 K vibrations. The channel's edges are HSE06's at r²SCAN's lattice, with the valence edge raised as spin–orbit coupling raises r²SCAN's. The code is our DFT code, but for the channel's lattice and spin–orbit shift and the glass's ε∞, which are VASP's.", "check_against_measurements": {"summary": "This method failed its check, against internal photoemission from one group on 12 channels and photoemission from seven groups on silicon. Between channels, a change in the insulator's conduction edge over the channel's valence edge was 0.68 eV off (root mean square), where 0.5 was allowed and predicting no change gives 0.70. A change of insulator was 0.69 eV off for electrons, against 0.64, and 0.87 for holes, against 0.92. Without silica, both were about twice as far off as predicting no change. Against internal photoemission, the conduction edges of insulators other than silica lay 0.5 eV too low on silicon, on average, and 0.5 eV too high on germanium. Barriers for holes were 0.7 eV too high on average, and Al₂O₃'s and HfO₂'s on silicon 0.9 to 2.3 eV too high. Nine of the alloy channels weren't compared, SiGe among them. The channel's gap, which the barrier for electrons subtracts, is unchecked, as are the density, the permittivity and the bonds.", "properties": {}}, "caveats": ["The potential feels no long-range field, and it sets where the ions near the interface end up, and so the interface's dipole. Melting eight pairs again in r²SCAN moved their mean barriers by up to 0.7 eV, and the standard errors leave that out.", "A stack has a gap if r²SCAN gives it over 0.3 eV at its one k-point. The others are averaged in, and the mean is unsound if they are the majority.", "By our own rule, a cell is partly crystallised if its cations' strongest Bragg peak is over half a perfect crystal's. Glassy ones have 0.15 to 0.4 of it, and some lie between.", "The hybrid's gaps of these glasses can miss those of real films by about 2 eV either way. Silica's is 9.9 eV against a measured 8.9 (Afanas'ev and Stesmans, 2000)."], "this_stack": {"electron_barrier_ev": 1.86, "hole_barrier_ev": 2.686, "r2scan_gap_at_one_k_point_ev": 1.751}, "mean_of_all_stacks": {"electron_barrier_ev": 1.903, "hole_barrier_ev": 2.642, "percent_with_a_gap": 100.0}, "partly_crystallised": false, "strongest_bragg_peak_of_the_cations": 0.266, "mean_atom_of_the_channel_faces": {"bonds_to_insulator_anions": 1.938, "bonds_to_insulator_cations": 0.062, "bonds_along_the_face": 0.0, "share_with_under_four_bonds": 0.188}, "largest_force_left_ev_angstrom": 0.041, "quench_ps": 13.8, "structure_from_learned_potential": {"lattice_angstrom": [[11.336, 0.0, 0.0], [0.0, 11.336, 0.0], [0.0, 0.0, 32.223]], "sites_fractional": [["Ga", 0.9964, 0.0154, 0.4382], ["Ga", 0.2391, 0.1979, 0.4601], ["Ga", 0.0284, 0.4993, 0.4304], ["Ga", 0.1964, 0.7529, 0.4475], ["Ga", 0.5233, 0.0013, 0.4367], ["Ga", 0.7369, 0.2268, 0.4414], ["Ga", 0.5265, 0.5374, 0.4381], ["Ga", 0.7671, 0.7127, 0.4421], ["As", 0.1504, 0.3594, 0.3961], ["As", 0.3731, 0.1228, 0.4023], ["As", 0.1122, 0.8783, 0.3953], ["As", 0.3667, 0.6424, 0.4012], ["As", 0.6293, 0.3795, 0.4], ["As", 0.8723, 0.1312, 0.3934], ["As", 0.6465, 0.8663, 0.3972], ["As", 0.8835, 0.6124, 0.3913], ["Ga", 0.0072, 0.2572, 0.352], ["Ga", 0.2516, 0.0014, 0.3536], ["Ga", 0.9981, 0.7501, 0.3499], ["Ga", 0.2548, 0.5037, 0.3534], ["Ga", 0.4971, 0.2525, 0.3552], ["Ga", 0.7509, 0.9995, 0.3511], ["Ga", 0.5033, 0.754, 0.3542], ["Ga", 0.7484, 0.4942, 0.3505], ["As", 0.125, 0.125, 0.3078], ["As", 0.375, 0.375, 0.3078], ["As", 0.125, 0.625, 0.3078], ["As", 0.375, 0.875, 0.3078], ["As", 0.625, 0.125, 0.3078], ["As", 0.875, 0.375, 0.3078], ["As", 0.625, 0.625, 0.3078], ["As", 0.875, 0.875, 0.3078], ["Ga", 0.0, 0.0, 0.2639], ["Ga", 0.25, 0.25, 0.2639], ["Ga", 0.0, 0.5, 0.2639], ["Ga", 0.25, 0.75, 0.2639], ["Ga", 0.5, 0.0, 0.2639], ["Ga", 0.75, 0.25, 0.2639], ["Ga", 0.5, 0.5, 0.2639], ["Ga", 0.75, 0.75, 0.2639], ["As", 0.125, 0.375, 0.2199], ["As", 0.375, 0.125, 0.2199], ["As", 0.125, 0.875, 0.2199], ["As", 0.375, 0.625, 0.2199], ["As", 0.625, 0.375, 0.2199], ["As", 0.875, 0.125, 0.2199], ["As", 0.625, 0.875, 0.2199], ["As", 0.875, 0.625, 0.2199], ["Ga", 0.0, 0.25, 0.1759], ["Ga", 0.25, 0.0, 0.1759], ["Ga", 0.0, 0.75, 0.1759], ["Ga", 0.25, 0.5, 0.1759], ["Ga", 0.5, 0.25, 0.1759], ["Ga", 0.75, 0.0, 0.1759], ["Ga", 0.5, 0.75, 0.1759], ["Ga", 0.75, 0.5, 0.1759], ["As", 0.125, 0.125, 0.1319], ["As", 0.375, 0.375, 0.1319], ["As", 0.125, 0.625, 0.1319], ["As", 0.375, 0.875, 0.1319], ["As", 0.625, 0.125, 0.1319], ["As", 0.875, 0.375, 0.1319], ["As", 0.625, 0.625, 0.1319], ["As", 0.875, 0.875, 0.1319], ["Ga", 0.9994, 0.0051, 0.0878], ["Ga", 0.2495, 0.2521, 0.087], ["Ga", 0.9974, 0.5072, 0.0865], ["Ga", 0.2468, 0.7489, 0.0848], ["Ga", 0.5046, 0.9994, 0.0889], ["Ga", 0.7533, 0.248, 0.0884], ["Ga", 0.4962, 0.5054, 0.087], ["Ga", 0.7506, 0.7458, 0.0855], ["As", 0.1167, 0.3724, 0.0425], ["As", 0.4, 0.1415, 0.0445], ["As", 0.1311, 0.8974, 0.0405], ["As", 0.3763, 0.6328, 0.0374], ["As", 0.6272, 0.3775, 0.0456], ["As", 0.8833, 0.1323, 0.0431], ["As", 0.6174, 0.873, 0.0435], ["As", 0.8922, 0.6466, 0.038], ["Ga", 0.977, 0.2761, 0.9917], ["Ga", 0.2878, 0.0151, 0.0022], ["Ga", 0.995, 0.8554, 0.9834], ["Ga", 0.2635, 0.4775, 0.0032], ["Ga", 0.5559, 0.228, 0.9972], ["Ga", 0.755, 0.9976, 0.0055], ["Ga", 0.4682, 0.7956, 0.9918], ["Ga", 0.7903, 0.4751, 0.0139], ["O", 0.6148, 0.9945, 0.7075], ["O", 0.7182, 0.3676, 0.7807], ["O", 0.1735, 0.3802, 0.5937], ["O", 0.4535, 0.4237, 0.8299], ["O", 0.0561, 0.1582, 0.5506], ["O", 0.2428, 0.1024, 0.9552], ["O", 0.9047, 0.2192, 0.8133], ["O", 0.8546, 0.3745, 0.9782], ["O", 0.2999, 0.4779, 0.6737], ["O", 0.9628, 0.4402, 0.4785], ["O", 0.5537, 0.4772, 0.7214], ["Sc", 0.7407, 0.708, 0.659], ["Sc", 0.4874, 0.477, 0.5459], ["O", 0.3758, 0.2624, 0.8833], ["O", 0.1312, 0.0354, 0.7601], ["Sc", 0.767, 0.0825, 0.6945], ["O", 0.8797, 0.2052, 0.7217], ["Sc", 0.0374, 0.2201, 0.687], ["O", 0.8817, 0.4958, 0.7341], ["Sc", 0.744, 0.5256, 0.5863], ["O", 0.3462, 0.8893, 0.9706], ["O", 0.3447, 0.667, 0.8329], ["O", 0.8066, 0.219, 0.4946], ["Sc", 0.2294, 0.2708, 0.9251], ["Sc", 0.9136, 0.3337, 0.7622], ["Sc", 0.7121, 0.5295, 0.7485], ["O", 0.4888, 0.9683, 0.8139], ["Sc", 0.4979, 0.663, 0.7371], ["Sc", 0.12, 0.0064, 0.5204], ["Sc", 0.6839, 0.1624, 0.9183], ["O", 0.5353, 0.199, 0.8078], ["O", 0.7021, 0.8843, 0.5159], ["Sc", 0.2365, 0.5539, 0.5956], ["Sc", 0.9872, 0.5601, 0.6867], ["O", 0.1838, 0.8418, 0.6942], ["O", 0.6003, 0.6164, 0.7871], ["O", 0.2359, 0.8483, 0.7965], ["O", 0.5927, 0.6299, 0.5525], ["O", 0.4219, 0.5244, 0.6033], ["O", 0.1329, 0.6032, 0.4629], ["Sc", 0.5357, 0.2482, 0.5924], ["Sc", 0.4849, 0.1432, 0.6816], ["O", 0.7708, 0.8481, 0.8822], ["O", 0.4564, 0.3041, 0.6492], ["O", 0.949, 0.2286, 0.6301], ["O", 0.1449, 0.3134, 0.8709], ["O", 0.2686, 0.1566, 0.8157], ["Sc", 0.4899, 0.6962, 0.6049], ["O", 0.6778, 0.2948, 0.8751], ["Sc", 0.2729, 0.3159, 0.6452], ["O", 0.0992, 0.6448, 0.557], ["Sc", 0.6984, 0.0694, 0.5162], ["O", 0.632, 0.3863, 0.574], ["O", 0.9999, 0.8863, 0.5745], ["Sc", 0.9205, 0.9467, 0.8919], ["Sc", 0.4849, 0.4867, 0.6624], ["Sc", 0.997, 0.7177, 0.604], ["Sc", 0.4253, 0.1149, 0.8508], ["O", 0.4053, 0.983, 0.6561], ["Sc", 0.2604, 0.7703, 0.5514], ["Sc", 0.6488, 0.9368, 0.8472], ["O", 0.6239, 0.8305, 0.6307], ["O", 0.2862, 0.1087, 0.5103], ["Sc", 0.6808, 0.9965, 0.6084], ["O", 0.6602, 0.1073, 0.9787], ["Sc", 0.2756, 0.4944, 0.4846], ["Sc", 0.1557, 0.0033, 0.8235], ["O", 0.0897, 0.2992, 0.7476], ["O", 0.5559, 0.2849, 0.9445], ["Sc", 0.2063, 0.9641, 0.9206], ["Sc", 0.9055, 0.0475, 0.7827], ["Sc", 0.9643, 0.582, 0.5202], ["O", 0.0634, 0.3941, 0.6735], ["O", 0.2095, 0.333, 0.4951], ["O", 0.8751, 0.7104, 0.486], ["O", 0.478, 0.9242, 0.4847], ["O", 0.9761, 0.9536, 0.8273], ["Sc", 0.8724, 0.8471, 0.5294], ["Sc", 0.0017, 0.901, 0.6875], ["Sc", 0.2215, 0.6505, 0.7886], ["Sc", 0.2465, 0.0134, 0.6299], ["O", 0.8872, 0.971, 0.7264], ["O", 0.4397, 0.8336, 0.7383], ["Sc", 0.9562, 0.2922, 0.514], ["Sc", 0.4079, 0.9947, 0.536], ["O", 0.3128, 0.5843, 0.5349], ["Sc", 0.5124, 0.8679, 0.6824], ["Sc", 0.2784, 0.3461, 0.8293], ["O", 0.5487, 0.7798, 0.8583], ["Sc", 0.7175, 0.2293, 0.8207], ["O", 0.8764, 0.5243, 0.6332], ["O", 0.6781, 0.6897, 0.713], ["O", 0.1117, 0.6139, 0.6398], ["O", 0.589, 0.5493, 0.8895], ["Sc", 0.5494, 0.0598, 0.7643], ["Sc", 0.2455, 0.2482, 0.5528], ["Sc", 0.25, 0.6691, 0.6813], ["Sc", 0.3857, 0.8381, 0.8356], ["O", 0.9234, 0.7509, 0.6643], ["Sc", 0.9995, 0.2127, 0.882], ["O", 0.0715, 0.0278, 0.6502], ["O", 0.6239, 0.1365, 0.639], ["O", 0.9609, 0.953, 0.4901], ["O", 0.3375, 0.3324, 0.7593], ["Sc", 0.9532, 0.0667, 0.6016], ["O", 0.622, 0.6563, 0.4625], ["O", 0.6289, 0.112, 0.4593], ["O", 0.7253, 0.046, 0.7989], ["O", 0.119, 0.6058, 0.7252], ["O", 0.2467, 0.9484, 0.5693], ["O", 0.8587, 0.6763, 0.5664], ["O", 0.4104, 0.3151, 0.5548], ["O", 0.4499, 0.6845, 0.6722], ["O", 0.4507, 0.4674, 0.4822], ["Sc", 0.2405, 0.18, 0.7521], ["Sc", 0.2776, 0.9184, 0.74], ["Sc", 0.6494, 0.7162, 0.9042], ["O", 0.5816, 0.0603, 0.8834], ["O", 0.8281, 0.998, 0.645], ["O", 0.2073, 0.8398, 0.4956], ["O", 0.8054, 0.0395, 0.5648], ["O", 0.8474, 0.1085, 0.8962], ["O", 0.3029, 0.9615, 0.869], ["O", 0.5758, 0.2119, 0.7278], ["O", 0.855, 0.9204, 0.9684], ["O", 0.1901, 0.483, 0.7986], ["Sc", 0.5164, 0.3426, 0.7674], ["O", 0.2902, 0.4091, 0.9551], ["Sc", 0.5702, 0.7711, 0.5114], ["O", 0.561, 0.0814, 0.5581], ["O", 0.3803, 0.0713, 0.7362], ["Sc", 0.5046, 0.5925, 0.837], ["O", 0.4431, 0.8162, 0.5543], ["O", 0.3304, 0.612, 0.7433], ["Sc", 0.9915, 0.391, 0.6142], ["O", 0.6386, 0.5822, 0.6329], ["O", 0.5683, 0.7461, 0.9531], ["O", 0.0457, 0.2494, 0.9416], ["O", 0.915, 0.424, 0.5558], ["Sc", 0.5287, 0.376, 0.8918], ["O", 0.221, 0.1982, 0.6859], ["O", 0.0914, 0.0606, 0.8835], ["O", 0.2953, 0.1651, 0.6058], ["O", 0.2972, 0.7198, 0.6111], ["O", 0.0948, 0.1227, 0.4652], ["Sc", 0.206, 0.4442, 0.7357], ["O", 0.0581, 0.8641, 0.9305]]}, "structure_after_r2scan": {"lattice_angstrom": [[11.336, 0.0, 0.0], [0.0, 11.336, 0.0], [0.0, 0.0, 32.223]], "sites_fractional": [["Ga", 0.9894, 0.0053, 0.4384], ["Ga", 0.2338, 0.186, 0.4607], ["Ga", 0.0246, 0.4926, 0.4309], ["Ga", 0.1982, 0.7435, 0.4464], ["Ga", 0.5182, 0.9911, 0.4369], ["Ga", 0.7294, 0.2167, 0.4422], ["Ga", 0.5189, 0.5282, 0.4385], ["Ga", 0.7601, 0.7038, 0.4424], ["As", 0.1478, 0.3549, 0.3958], ["As", 0.3697, 0.1159, 0.403], ["As", 0.1104, 0.873, 0.3956], ["As", 0.3654, 0.6379, 0.4001], ["As", 0.6263, 0.3737, 0.4006], ["As", 0.8682, 0.1262, 0.394], ["As", 0.6448, 0.8605, 0.3974], ["As", 0.8811, 0.6078, 0.3918], ["Ga", 0.0036, 0.2532, 0.3523], ["Ga", 0.2481, 0.9979, 0.3537], ["Ga", 0.9956, 0.7469, 0.3502], ["Ga", 0.2512, 0.5001, 0.3532], ["Ga", 0.4944, 0.2487, 0.3555], ["Ga", 0.7481, 0.996, 0.3512], ["Ga", 0.5014, 0.7512, 0.3538], ["Ga", 0.7454, 0.4907, 0.351], ["As", 0.125, 0.125, 0.3078], ["As", 0.375, 0.375, 0.3078], ["As", 0.125, 0.625, 0.3078], ["As", 0.375, 0.875, 0.3078], ["As", 0.625, 0.125, 0.3078], ["As", 0.875, 0.375, 0.3078], ["As", 0.625, 0.625, 0.3078], ["As", 0.875, 0.875, 0.3078], ["Ga", 0.0, 0.0, 0.2639], ["Ga", 0.25, 0.25, 0.2639], ["Ga", 0.0, 0.5, 0.2639], ["Ga", 0.25, 0.75, 0.2639], ["Ga", 0.5, 0.0, 0.2639], ["Ga", 0.75, 0.25, 0.2639], ["Ga", 0.5, 0.5, 0.2639], ["Ga", 0.75, 0.75, 0.2639], ["As", 0.125, 0.375, 0.2199], ["As", 0.375, 0.125, 0.2199], ["As", 0.125, 0.875, 0.2199], ["As", 0.375, 0.625, 0.2199], ["As", 0.625, 0.375, 0.2199], ["As", 0.875, 0.125, 0.2199], ["As", 0.625, 0.875, 0.2199], ["As", 0.875, 0.625, 0.2199], ["Ga", 0.0, 0.25, 0.1759], ["Ga", 0.25, 0.0, 0.1759], ["Ga", 0.0, 0.75, 0.1759], ["Ga", 0.25, 0.5, 0.1759], ["Ga", 0.5, 0.25, 0.1759], ["Ga", 0.75, 0.0, 0.1759], ["Ga", 0.5, 0.75, 0.1759], ["Ga", 0.75, 0.5, 0.1759], ["As", 0.125, 0.125, 0.1319], ["As", 0.375, 0.375, 0.1319], ["As", 0.125, 0.625, 0.1319], ["As", 0.375, 0.875, 0.1319], ["As", 0.625, 0.125, 0.1319], ["As", 0.875, 0.375, 0.1319], ["As", 0.625, 0.625, 0.1319], ["As", 0.875, 0.875, 0.1319], ["Ga", 0.9995, 0.0046, 0.0878], ["Ga", 0.2489, 0.2519, 0.0873], ["Ga", 0.9978, 0.5077, 0.0861], ["Ga", 0.2454, 0.7491, 0.085], ["Ga", 0.5034, 0.9996, 0.0891], ["Ga", 0.752, 0.2491, 0.0884], ["Ga", 0.4952, 0.5052, 0.087], ["Ga", 0.749, 0.7481, 0.0858], ["As", 0.114, 0.3694, 0.0428], ["As", 0.3958, 0.1393, 0.0448], ["As", 0.1275, 0.8925, 0.041], ["As", 0.3729, 0.6286, 0.038], ["As", 0.6247, 0.3768, 0.0453], ["As", 0.8797, 0.1306, 0.0435], ["As", 0.6138, 0.8703, 0.0441], ["As", 0.8894, 0.6489, 0.0373], ["Ga", 0.9723, 0.2729, 0.9928], ["Ga", 0.2839, 0.009, 0.0032], ["Ga", 0.9849, 0.8359, 0.9864], ["Ga", 0.262, 0.4717, 0.0032], ["Ga", 0.5517, 0.2229, 0.9981], ["Ga", 0.7519, 0.9935, 0.0063], ["Ga", 0.465, 0.7887, 0.9933], ["Ga", 0.7864, 0.4773, 0.0135], ["O", 0.5987, 0.9789, 0.7087], ["O", 0.7013, 0.3506, 0.781], ["O", 0.1595, 0.365, 0.5943], ["O", 0.4408, 0.4095, 0.831], ["O", 0.0465, 0.1432, 0.5507], ["O", 0.2357, 0.0929, 0.9562], ["O", 0.8891, 0.2029, 0.8139], ["O", 0.8565, 0.3777, 0.9793], ["O", 0.2856, 0.4623, 0.6735], ["O", 0.9605, 0.4284, 0.4789], ["O", 0.5381, 0.4606, 0.7218], ["Sc", 0.7265, 0.6912, 0.6595], ["Sc", 0.4736, 0.4617, 0.5462], ["O", 0.3647, 0.2478, 0.884], ["O", 0.1153, 0.0193, 0.7616], ["Sc", 0.7543, 0.062, 0.6959], ["O", 0.8657, 0.1868, 0.7222], ["Sc", 0.0234, 0.2048, 0.6875], ["O", 0.8663, 0.4779, 0.7348], ["Sc", 0.7282, 0.5122, 0.5863], ["O", 0.3426, 0.8817, 0.9728], ["O", 0.3339, 0.6512, 0.8321], ["O", 0.7999, 0.2062, 0.495], ["Sc", 0.2206, 0.2596, 0.9263], ["Sc", 0.8983, 0.3161, 0.7627], ["Sc", 0.6964, 0.5126, 0.7486], ["O", 0.4749, 0.9523, 0.815], ["Sc", 0.4824, 0.6456, 0.7378], ["Sc", 0.1137, 0.9949, 0.5192], ["Sc", 0.6722, 0.1507, 0.9188], ["O", 0.5194, 0.1833, 0.8087], ["O", 0.6942, 0.8701, 0.518], ["Sc", 0.2228, 0.5381, 0.5958], ["Sc", 0.9714, 0.5448, 0.6878], ["O", 0.1676, 0.8242, 0.695], ["O", 0.5861, 0.5991, 0.7875], ["O", 0.222, 0.8327, 0.7976], ["O", 0.5808, 0.6138, 0.5532], ["O", 0.4078, 0.51, 0.6035], ["O", 0.132, 0.5952, 0.4615], ["Sc", 0.5252, 0.2324, 0.5929], ["Sc", 0.4699, 0.1268, 0.682], ["O", 0.7585, 0.8361, 0.8838], ["O", 0.4428, 0.2878, 0.6493], ["O", 0.9384, 0.2134, 0.6303], ["O", 0.134, 0.2988, 0.8717], ["O", 0.2538, 0.1392, 0.8172], ["Sc", 0.4761, 0.6813, 0.6052], ["O", 0.6658, 0.2817, 0.8754], ["Sc", 0.259, 0.2991, 0.6455], ["O", 0.0859, 0.6303, 0.5577], ["Sc", 0.6884, 0.0553, 0.5168], ["O", 0.6192, 0.3716, 0.5743], ["O", 0.9834, 0.8683, 0.5774], ["Sc", 0.9079, 0.9336, 0.8963], ["Sc", 0.4705, 0.4711, 0.6624], ["Sc", 0.9808, 0.6993, 0.6051], ["Sc", 0.4113, 0.0986, 0.8525], ["O", 0.3888, 0.9665, 0.6573], ["Sc", 0.2469, 0.7538, 0.5512], ["Sc", 0.6362, 0.9213, 0.8481], ["O", 0.6095, 0.8145, 0.6315], ["O", 0.2781, 0.0946, 0.5107], ["Sc", 0.6688, 0.9806, 0.6085], ["O", 0.6556, 0.1028, 0.9803], ["Sc", 0.2647, 0.4809, 0.4841], ["Sc", 0.1422, 0.9866, 0.8253], ["O", 0.0736, 0.2834, 0.7488], ["O", 0.547, 0.2753, 0.9452], ["Sc", 0.1942, 0.9518, 0.9229], ["Sc", 0.8918, 0.0313, 0.7844], ["Sc", 0.9509, 0.5658, 0.5215], ["O", 0.0466, 0.3793, 0.6745], ["O", 0.2019, 0.3188, 0.4959], ["O", 0.8663, 0.6959, 0.4867], ["O", 0.4741, 0.9111, 0.4846], ["O", 0.9626, 0.9425, 0.83], ["Sc", 0.865, 0.832, 0.5297], ["Sc", 0.987, 0.8849, 0.6879], ["Sc", 0.2085, 0.6341, 0.7889], ["Sc", 0.232, 0.9931, 0.6294], ["O", 0.8727, 0.9523, 0.7278], ["O", 0.4236, 0.8165, 0.7389], ["Sc", 0.9495, 0.2778, 0.514], ["Sc", 0.3977, 0.9764, 0.5354], ["O", 0.2997, 0.5669, 0.5355], ["Sc", 0.497, 0.8515, 0.6831], ["Sc", 0.266, 0.3314, 0.8299], ["O", 0.5362, 0.7647, 0.8595], ["Sc", 0.7022, 0.2131, 0.8213], ["O", 0.8609, 0.5117, 0.6339], ["O", 0.6627, 0.6723, 0.7133], ["O", 0.0976, 0.5964, 0.6403], ["O", 0.5766, 0.5359, 0.891], ["Sc", 0.5329, 0.0443, 0.7653], ["Sc", 0.233, 0.2333, 0.5537], ["Sc", 0.2355, 0.6521, 0.6815], ["Sc", 0.3724, 0.8226, 0.8367], ["O", 0.9091, 0.7336, 0.6655], ["Sc", 0.989, 0.1984, 0.8839], ["O", 0.0593, 0.0129, 0.6514], ["O", 0.6091, 0.1183, 0.6396], ["O", 0.9544, 0.9403, 0.4904], ["O", 0.3215, 0.3163, 0.7616], ["Sc", 0.9417, 0.051, 0.6018], ["O", 0.6151, 0.6465, 0.4627], ["O", 0.6208, 0.1032, 0.4599], ["O", 0.7107, 0.0298, 0.7995], ["O", 0.1045, 0.5887, 0.726], ["O", 0.2331, 0.9321, 0.5689], ["O", 0.8448, 0.6594, 0.5667], ["O", 0.3979, 0.2998, 0.5568], ["O", 0.4348, 0.6676, 0.6728], ["O", 0.4409, 0.4572, 0.4819], ["Sc", 0.2247, 0.1634, 0.7537], ["Sc", 0.2619, 0.9023, 0.7407], ["Sc", 0.6389, 0.702, 0.9051], ["O", 0.5708, 0.0474, 0.8837], ["O", 0.816, 0.9813, 0.6459], ["O", 0.2046, 0.8291, 0.4952], ["O", 0.7937, 0.0302, 0.5659], ["O", 0.8368, 0.0967, 0.8988], ["O", 0.2903, 0.9456, 0.8707], ["O", 0.5568, 0.1966, 0.7287], ["O", 0.8514, 0.9141, 0.9699], ["O", 0.1753, 0.4675, 0.7993], ["Sc", 0.5014, 0.3278, 0.7684], ["O", 0.2856, 0.3995, 0.9555], ["Sc", 0.562, 0.7569, 0.5119], ["O", 0.5492, 0.0652, 0.5583], ["O", 0.3638, 0.0547, 0.7374], ["Sc", 0.4931, 0.5783, 0.8381], ["O", 0.4304, 0.7992, 0.5538], ["O", 0.3154, 0.5933, 0.7432], ["Sc", 0.9774, 0.3769, 0.6148], ["O", 0.6231, 0.5665, 0.6335], ["O", 0.5646, 0.7358, 0.955], ["O", 0.0377, 0.2401, 0.9427], ["O", 0.904, 0.4087, 0.556], ["Sc", 0.5166, 0.3628, 0.8924], ["O", 0.2072, 0.188, 0.6881], ["O", 0.0799, 0.0461, 0.8863], ["O", 0.2773, 0.1478, 0.607], ["O", 0.2838, 0.7049, 0.6114], ["O", 0.0888, 0.1119, 0.4652], ["Sc", 0.1912, 0.4272, 0.7361], ["O", 0.0492, 0.8479, 0.9335]]}, "definitions": "The barrier for holes is the channel's valence edge less the insulator's, and that for electrons is the insulator's conduction edge less the channel's. By our own rule, the glass's valence edge passes over one filled level for every 20 anions, which in oxides usually puts it 0.2 to 0.7 eV under the highest, and with nitrogen can put it further. Its conduction edge passes over up to as many empty levels that are spread over fewer than ten atoms.", "run_times": ["r²SCAN and HSE06 on the channel's crystal in our DFT code (8 atoms): 46 s on 16 vCPUs (Intel Xeon).", "melt, quench and vibrations of the glass with PET-MAD, 6 runs (105 atoms): 959 to 2,937 s each on 4 vCPUs (AMD EPYC, Intel Xeon).", "r²SCAN relaxation of the glass in our DFT code, 6 runs (105 atoms): 75 to 466 s each on 16 vCPUs (AMD EPYC, Intel Xeon).", "levels of the glass in our DFT code, once with HSE06 and twice with dielectric-dependent PBE0, 6 runs (105 atoms): 253 to 497 s each on 16 vCPUs (AMD EPYC).", "melt and quench of the insulator on the channel with PET-MAD, 10 runs (235 atoms): 1,271 to 2,011 s each on 16 vCPUs (AMD EPYC).", "r²SCAN relaxation of the stack in our DFT code, 10 runs (235 atoms): 211 to 607 s each on 16 vCPUs (AMD EPYC, Intel Xeon)."]}